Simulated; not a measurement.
{"formula": "Rb3H3P2O8", "space_group": "C2/m", "property": "effective masses", "method": {"name": "r²SCAN without spin–orbit coupling or phonons, as the bare bands' conductivity masses, averaged over each edge's carriers at 300 K", "program": "The DFT code and BoltzTraP2 26.3.1", "known_error": "We have no test on bands as narrow as its holes', whose masses depend strongly on the functional, and whose real carriers often hop as small polarons, while in our tests the electrons' masses of 12 semiconductors were 8% off HSE06's."}, "notes": ["A carrier's mass is the harmonic mean over directions.", "The distance to the next band is the least at one k-point, among the states within 0.1 eV of the edge.", "Coordinates of k are in the reciprocal axes of the conventional cell.", "The remaining notes are on the crystal's structure and ground state.", "The gap in r²SCAN is typically 20 to 30% too narrow, by our tests."], "values": {"electron_mass_mₑ": 0.48, "electron_masses_by_direction_mₑ": {"at 14° from [10−1]": 0.46, "along b": 0.49, "at 7° from [101]": 0.5}, "electron_density_of_states_mass_mₑ": 0.48, "effective_density_of_conduction_states_at_300_K_per_cm3": 8.3e+18, "conduction_bottom_at": "Γ", "distance_to_the_next_conduction_band_eV": 1.99, "hole_mass_mₑ": 6.9, "hole_masses_by_direction_mₑ": {"at 2° from a": 6.2, "along b": 7.3, "at 2° from the normal to the ab plane": 7.4}, "hole_density_of_states_mass_mₑ": 13, "effective_density_of_valence_states_at_300_K_per_cm3": 1.2e+21, "valence_top_at": "zone-boundary point k = (1, 0, 0)", "distance_to_the_next_valence_band_eV": 0.0}, "structure": {"cell": {"a": 10.696, "b": 6.048, "c": 7.448, "beta": 108.81}, "sites": [["Rb", "2a", 0, 0, 0], ["Rb", "4i", 0.2361, 0, 0.6398], ["H", "2b", 0, 0.5, 0], ["H", "4h", 0, 0.2888, 0.5], ["P", "4i", 0.4022, 0, 0.2383], ["O", "4i", 0.2683, 0, 0.2642], ["O", "4i", 0.3952, 0, 0.0273], ["O", "8j", 0.0155, 0.291, 0.668]], "relaxed_in": "r²SCAN", "starting_structure": "a calculated one from the Open Quantum Materials Database"}, "ground_state": {"method": "r²SCAN", "program": "dft", "energy_above_hull_meV_per_atom": 0, "magnetic_order": "none"}, "run_times": {"this_property": ["r²SCAN single point with band energies, 5 runs (16 atoms, 45 k-points): from 10 s (bands at 195 k-points) to 25 s (bands at 320 k-points) on 16 vCPUs (Intel Xeon), summing to 84 s.", "r²SCAN single point with band energies (16 atoms, 45 k-points, bands at 1 k-point): 11 s on 4 vCPUs (Intel Xeon).", "BoltzTraP2, band interpolation and Boltzmann transport (16 atoms, 6 bands, 518 irreducible k-points): 7 s on 4 vCPUs (AMD EPYC).", "Together these used 24 vCPU-minutes."]}}